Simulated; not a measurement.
{"formula": "Hf2ZrNiPt2Al3", "space_group": "Amm2", "property": "plasma frequency and Fermi velocity", "method": {"name": "r²SCAN", "program": "The DFT code and BoltzTraP2 26.3.1", "known_error": "In our tests on 28 metals, its plasma frequencies missed the measured ones by 13% in the median and were mostly too high, most of all in the magnets Fe and FeSn, at 1.7 and 2.6 times the measured."}, "notes": ["BoltzTraP2 interpolated the bands from 580 irreducible k-points. The sums over the Fermi surface are at 300 K, without spin–orbit coupling. The plasma frequency is Drude's, unscreened. All electrons are taken to have one mean free path λ, which isn't calculated. Correlations that make electrons heavier are left out."], "caution": "Some of these results are doubtful; see the notes after them.", "structure": {"cell": {"a": 3.528, "b": 12.241, "c": 7.036}, "sites": [["Hf", "4d", 0, 0.1989, 0], ["Zr", "2a", 0, 0, 0.4024], ["Ni", "2a", 0, 0, 0.8035], ["Pt", "4e", 0.5, 0.1683, 0.3003], ["Al", "2b", 0.5, 0, 0.0454], ["Al", "4e", 0.5, 0.1217, 0.6797]], "relaxed_in": "r²SCAN", "starting_structure": "a calculated one from the Open Quantum Materials Database"}, "values": {"plasma_frequency_eV": 3.28, "rms_fermi_velocity_1e5_m_per_s": 5.81, "resistivity_times_mean_free_path_1e-16_ohm_m2": 27.1, "lowest_plasma_frequency_eV": 0.81, "highest_plasma_frequency_eV": 5.54, "resistivity_times_mean_free_path_along_best_axis_1e-16_ohm_m2": 9.49, "resistivity_times_mean_free_path_along_worst_axis_1e-16_ohm_m2": 417}, "ground_state": {"method": "r²SCAN", "program": "dft", "energy_above_hull_meV_per_atom": 3, "magnetic_order": "none"}, "notes_on_the_results": {"notes": ["The plasma frequency is 5.54 eV along a, 0.92 along c and 0.81 along b, with a root mean square of 3.28. On their own k-mesh, these sums have 0.21 states per eV and atom at the Fermi level.", "The resistivity times λ is 9.49 × 10⁻¹⁶ Ω m² along a, 324 along c and 417 along b, with a harmonic mean of 27.1.", "Its free electrons move almost only along one direction. Such a metal often opens a gap by a Peierls distortion, which needs a larger cell or less symmetry than the relaxation allows."]}, "run_times": {"this_property": ["r²SCAN single point with band energies (9 atoms, 288 k-points, bands at 92 k-points): 31 s on 4 vCPUs (AMD EPYC).", "r²SCAN single point with band energies, 4 runs (9 atoms, 288 k-points): from 19 s (bands at 228 k-points) to 26 s (bands at 320 k-points) on 16 vCPUs (AMD EPYC), summing to 96 s.", "BoltzTraP2, band interpolation and Boltzmann transport, 3 runs (9 atoms): from 3 s (5 bands, 92 irreducible k-points) to 4 s (5 bands, 580 irreducible k-points) on 4 vCPUs (AMD EPYC), summing to 11 s.", "Together these used 28 vCPU-minutes."]}}